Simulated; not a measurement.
{"formula": "Sn4As3", "space_group": "R-3m", "property": "relaxed structure and ground state", "method": {"name": "BLYP", "program": "dft", "in_general": "The crystal is relaxed with density functional theory in a plane-wave PAW code, using BLYP, a GGA functional, with spin. DFT starts from a learned potential's guess (PET-MAD or PET-OMat) where that lies near the starting structure, and from the starting structure too where the guess goes far. A few collinear magnetic orders are tried wherever a moment survives, and the relaxation keeps the starting symmetry unless such an order lowers it. All this is at 0 K, for perfectly ordered crystals, without zero-point energy, spin–orbit coupling, a Hubbard U or long-range dispersion forces."}, "structure": {"cell": {"a": 4.257, "c": 39.115}, "sites": [["Sn", "6c", 0, 0, 0.132], ["Sn", "6c", 0, 0, 0.2912], ["As", "3a", 0, 0, 0], ["As", "6c", 0, 0, 0.43]], "relaxed_in": "BLYP", "starting_structure": "a calculated one from the Materials Project", "before_relaxation": {"space_group": "R-3m", "cell": {"a": 4.113, "c": 36.492}, "sites": [["Sn", "6c", 0, 0, 0.1352], ["Sn", "6c", 0, 0, 0.2891], ["As", "3a", 0, 0, 0], ["As", "6c", 0, 0, 0.43]]}}, "values": {"volume_Å3_per_atom": 29.23, "density_g_per_cm3": 5.68, "formation_energy_eV_per_atom": 0.029, "band_gap_eV": 0.0, "magnetic_order": "none"}, "measured": ["Measured at an unlisted temperature: a = 4.083 Å and c = 36.002 Å (Philosophical Magazine, Serie 7 20, 913, 1935; COD 1010003). Cells that old were often given in kX units, and so may be 0.2% too short. The relaxed volume is 18.1% larger. Only the cell is compared, since that entry's coordinates are uncertain."], "notes_on_the_results": {"notes": ["Relaxed Sn₄As₃: space group R-3m, 7 atoms in the primitive cell, 29.23 Å³ per atom, 5.68 g/cm³", "Neighbours: Sn1 has 3 As at 2.82 Å and 3 Sn at 3.66 Å. Sn2 has 6 As (3 at 2.96 and 3 at 3.25 Å) [SnAs₆ octahedron, angles 82 to 93°]. As1 has 6 Sn at 2.96 Å. As2 has 6 Sn (3 at 2.82 and 3 at 3.25 Å).", "The strongest bonds, judged by their lengths, form layers, and the shortest contact between those is Sn–Sn at 3.66 Å.", "Formation energy: 0.029 eV per atom, from grey Sn (space group Fd-3m) and grey As (space group R-3m).", "Magnetism: no moments survive from a start with parallel spins.", "Band gap (BLYP): none, so it is a metal. The density of states at the Fermi level, averaged over about 0.1 eV, is 0.30 per eV per atom."]}, "run_times": {"this_calculation": ["The learned potential PET-MAD, first guess at the structure, which DFT may not use (7 atoms): 8 s on 4 vCPUs (AMD EPYC).", "BLYP single point, 3 runs (7 atoms): from 16 s (169 k-points, light settings) to 25 s (169 k-points, spin-polarised, light settings) on 4 vCPUs (Intel Xeon), summing to 65 s.", "BLYP relaxation, 2 runs (7 atoms): 30 s (196 k-points, 6 steps) and 52 s (256 k-points, 8 steps) on 4 vCPUs (Intel Xeon).", "BLYP relaxation (7 atoms, 432 k-points, 6 steps): 7 s on 16 vCPUs (AMD EPYC).", "BLYP single point with band energies (7 atoms, 256 k-points, bands at 111 k-points): 52 s on 4 vCPUs (Intel Xeon).", "Together these used 16 vCPU-minutes."]}}